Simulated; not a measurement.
{"formula": "ZrSiO4", "space_group": "I4_1/a", "property": "Seebeck coefficient against doping and temperature", "of": {"carriers": "electrons"}, "method": {"name": "Boltzmann equation at a constant relaxation time, on HSE06's bands with spin–orbit coupling, as our own script fitted them to its levels and r²SCAN's", "program": "The DFT code and BoltzTraP2 26.3.1"}, "notes": ["BoltzTraP2 interpolated the bands from 202 k-points that symmetry leaves distinct, and misses further points near the edges by about 1 meV.", "Each mass is that of one parabolic band with as many electrons and the same conductivity or Seebeck coefficient.", "The values without an axis are for grains of all orientations side by side.", "While one sign of carrier conducts, the coefficient depends on how the relaxation time changes with energy, and not on its length. The second set of values has scattering in proportion to the density of states, which in doped crystals missed measurements by more, nearly always falling short, and sometimes had the wrong sign.", "Doping only moves the Fermi level in the static crystal's bands, which is crude at 10²¹ per cm³. Phonon drag and polarons are left out, and whether the crystal can be so doped or so heated isn't calculated.", "The remaining notes are on the crystal's structure and ground state.", "The measured crystal that matches it was made under high pressure, and may be only metastable at normal pressure.", "A real form can lie above another if it is made at high pressure or temperature. DFT can also misrank two forms, as r²SCAN puts rutile above anatase, and hcp Co above bcc.", "The gap in r²SCAN is typically 20 to 30% too narrow, by our tests."], "caution": "Some of these results are doubtful; see the notes after them.", "values": {"net_doping_per_cm3": [1e+18, 1e+19, 1e+20, 1e+21], "seebeck_coefficient_microvolt_per_K": {"300 K": [-801, -603, -404, -204], "600 K": [-850, -652, -453, -254], "900 K": [-881, -682, -484, -285]}, "seebeck_coefficient_with_scattering_by_density_of_states_microvolt_per_K": {"300 K": [-796, -598, -400, -199], "600 K": [-859, -661, -463, -266], "900 K": [-906, -707, -509, -312]}, "seebeck_coefficient_by_axis_microvolt_per_K": {"a": {"300 K": [-796, -598, -399, -198], "600 K": [-840, -642, -444, -244], "900 K": [-871, -673, -474, -276]}, "c": {"300 K": [-832, -634, -435, -239], "600 K": [-891, -693, -494, -296], "900 K": [-912, -714, -515, -316]}}, "conductivity_over_relaxation_time_1e18_per_ohm_m_s": {"300 K": [0.0047, 0.047, 0.47, 4.4], "600 K": [0.0033, 0.033, 0.33, 3.2], "900 K": [0.0027, 0.027, 0.27, 2.6]}, "conductivity_over_relaxation_time_by_axis_1e18_per_ohm_m_s": {"a": {"300 K": [0.006, 0.06, 0.6, 5.7], "600 K": [0.004, 0.04, 0.4, 3.8], "900 K": [0.0031, 0.031, 0.31, 3.0]}, "c": {"300 K": [0.002, 0.02, 0.2, 2.0], "600 K": [0.0019, 0.019, 0.19, 1.9], "900 K": [0.0018, 0.018, 0.18, 1.8]}}, "fermi_level_above_the_conduction_band_bottom_eV": {"300 K": [-0.2, -0.14, -0.08, -0.01], "600 K": [-0.43, -0.31, -0.19, -0.07], "900 K": [-0.68, -0.5, -0.32, -0.14]}, "conductivity_mass_in_electron_masses": {"300 K": [6.0, 6.0, 6.0, 6.3], "600 K": [8.5, 8.5, 8.5, 8.9], "900 K": [11, 11, 11, 11]}, "seebeck_mass_in_electron_masses": {"300 K": [11, 11, 11, 9.9], "600 K": [7.9, 7.9, 7.9, 7.6], "900 K": [6.7, 6.7, 6.7, 6.5]}, "highest_power_factor_over_relaxation_time_1e10_W_per_m_K2_s": {"300 K": 18, "600 K": 21, "900 K": 21}, "doping_at_that_power_factor_per_cm3": {"300 K": 1e+21, "600 K": 1e+21, "900 K": 1e+21}, "seebeck_coefficient_at_that_power_factor_microvolt_per_K": {"300 K": -204, "600 K": -254, "900 K": -285}, "gap_of_these_bands_eV": 5.97}, "structure": {"origin_choice": 2, "cell": {"a": 4.739, "c": 10.534}, "sites": [["Zr", "4a", 0, 0.25, 0.125], ["Si", "4b", 0, 0.25, 0.625], ["O", "16f", 0.1569, 0.0087, 0.2977]], "relaxed_in": "r²SCAN", "starting_structure": "a measured one from the Crystallography Open Database"}, "ground_state": {"method": "r²SCAN", "program": "dft", "energy_above_hull_meV_per_atom": 69, "magnetic_order": "none"}, "notes_on_the_results": {"notes": ["The electrons are so heavy that they may hop rather than move in bands, which the calculation assumes.", "The bands are r²SCAN's, corrected by a fit to HSE06's own levels at 56 k-points. Near the edges the fit misses a point that is left out of it by about 2 meV, on average.", "The bands have a gap of 5.97 eV, against a gap of 4.75 eV in r²SCAN with spin–orbit coupling.", "Within 0.3 eV of their bottom, the conduction bands have minima at a point near k = (0.31, 0.44, 0.58) (one valley). Here k is in the reciprocal axes of the conventional cell. Valleys with a barrier of under 15 meV between them count as one.", "The highest power factor is sought among the dopings of 10¹⁷ to 10²¹ per cm³ that give the coefficient the carriers' own sign, and leave the Fermi level within 0.5 eV of the gap. At 300, 600 and 900 K it is still rising at one of those limits.", "The remaining notes are on the crystal's structure and ground state.", "The crystal lies 69 meV per atom above another structure of this formula, a measured one (COD 9005518) in space group I4_1/amd."], "on_the_method": {"known_error": "In our only tests with gaps over 1 eV in r²SCAN, on three oxides and TiCoSb, whose gaps reach 2.2 eV, it fell short of all 14 measured coefficients, typically by a third."}}, "run_times": {"this_property": ["r²SCAN+SOC single point with band energies, 3 runs (12 atoms, 75 k-points): from 9 s (bands at 38 k-points) to 15 s (bands at 149 k-points) on 16 vCPUs (AMD EPYC), summing to 34 s.", "r²SCAN+SOC single point with band energies (12 atoms, 75 k-points, bands at 8 k-points): 11 s on 4 vCPUs (AMD EPYC).", "Gaussian-process model of a hybrid's correction to the bands, 3 runs: 1 to 2 s each on 4 vCPUs (Intel Xeon), summing to 4 s.", "HSE06+SOC single point with band energies, 2 runs (12 atoms, 32 k-points, light settings): 54 s (bands at 20 k-points) and 66 s (bands at 28 k-points) on 16 vCPUs (AMD EPYC).", "BoltzTraP2, band interpolation and Boltzmann transport (12 atoms, 10 bands, 202 irreducible k-points): 7 s on 4 vCPUs (Intel Xeon).", "BoltzTraP2, band interpolation and search for valleys (12 atoms, 10 bands, 202 irreducible k-points): 3 s on 4 vCPUs (Intel Xeon).", "Together these used 43 vCPU-minutes."]}}